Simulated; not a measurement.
{"formula": "BSeF", "space_group": "R3m", "property": "piezoelectric response", "method": {"name": "r²SCAN+rVV10, from the Berry phases and stresses of strained cells, the Born charges and the vibrations at Γ, at 0 K, with the response to a field in r²SCAN", "program": "dft", "known_error": "In our tests of r²SCAN on three crystals like wurtzite, d₃₃ was 2 to 20% from the measured one, and a soft crystal's coefficients, or those whose electrons' and atoms' parts largely cancel, can be much further off."}, "notes": ["The coefficients are the independent ones of one domain, in Voigt's notation, with x along a and y in the plane of a and b. e is for a held strain, and d for a free crystal. Both change sign in the inverted crystal.", "The remaining notes are on the crystal's structure and ground state.", "The gap in r²SCAN+rVV10 is typically 20 to 30% too narrow, by our tests."], "caution": "Some of these results are doubtful; see the notes after them.", "values": {"largest_longitudinal_e_C_per_m2": 0.5, "largest_longitudinal_d_pC_per_N": 10.8, "largest_shear_d_pC_per_N": 14.5, "size_of_hydrostatic_d_pC_per_N": 12.4, "largest_longitudinal_g_mV_m_per_N": 374, "largest_thickness_coupling_k2_percent": 12.3, "largest_shear_thickness_coupling_k2_percent": 7.5, "largest_clamped_film_e31f_C_per_m2": 0.46, "largest_harvesting_figure_GPa": 3.7, "e_C_per_m2": {"e15": -0.11, "e22": -0.43, "e31": -0.2, "e33": -0.32}, "d_pC_per_N": {"d15": -13.5, "d22": -2.7, "d31": -0.8, "d33": -10.8}, "elastic_constants_GPa": {"C11": 172, "C12": 25.2, "C13": 3.8, "C33": 28.9, "C44": 7.0, "C14": -2.9}}, "structure": {"cell": {"a": 3.276, "c": 15.352}, "sites": [["B", "3a", 0, 0, 0], ["Se", "3a", 0, 0, 0.3932], ["F", "3a", 0, 0, 0.9127]], "relaxed_in": "r²SCAN+rVV10", "starting_structure": "a calculated one from the Alexandria database"}, "ground_state": {"method": "r²SCAN+rVV10", "program": "dft", "energy_above_hull_meV_per_atom": 30, "magnetic_order": "none"}, "notes_on_the_results": {"notes": ["The longitudinal e is largest in size along (x, y, z) = (0.00, 0.95, 0.32), at −0.50 C/m². Of that, −0.48 comes from the electrons with the atoms held, and −0.02 from the atoms' shifts.", "A plate's most nearly longitudinal thickness vibration has a coupling k² of up to 12.3%, with the plate's normal along c. Along it, the static permittivity with the cell held is 2.8, and the stiffness against stretching is 29 GPa. A shear thickness vibration's k² is up to 7.5%, with the normal along (x, y, z) = (0.33, 0.33, 0.88). Its motion is along (x, y, z) = (−0.40, 0.01, 0.92), with an e of 0.25 C/m² in size and a stiffness at zero field of 23.3 GPa. The static permittivity along that normal is 3.8.", "In a film that its substrate holds in the plane, the transverse coefficient e₃₁,f, which is the charge on its faces for a stretch in the plane, is up to 0.46 C/m² in size, with the film's normal along (x, y, z) = (0.00, −0.95, 0.31). With that normal, e₃₁,f is −0.46 C/m² for a stretch along (x, y, z) = (1.00, 0.00, 0.00), against +0.03 for one across that. Of the −0.46, −0.37 comes from the electrons with the atoms held, and −0.09 from the atoms' shifts, to which the vibration at 552 cm⁻¹ (90% B, by kinetic energy) gives −0.14. The harvesting figure e₃₁,f²/ε is up to 3.7 GPa, with the normal along (x, y, z) = (0.00, −0.81, 0.59), where e₃₁,f is 0.44 C/m² in size and the film's relative permittivity is 5.9.", "In size, the largest longitudinal d is 10.8 pC/N, along c. The largest voltage coefficient g of a plate with electrodes on its faces, which is d over the free crystal's permittivity, both along its normal, is 374 mV m/N, along c. The largest shear coefficient of any cut is 14.5 pC/N in size, with the field along a, and the shear in a plane that contains the field. The hydrostatic coefficient, which is the polarisation that an equal pressure on all sides gives, is 12.4 pC/N in size. For a field along the polar axis, in whichever sense gives the larger result, the least of the three principal strain coefficients is 0.8 pC/N. That is no further from zero than its error of 0.8 pC/N, so its sign isn't settled."]}, "run_times": {"this_property": ["r²SCAN+rVV10 finite-difference Γ-point phonons with their ground state (3 atoms, 196 k-points): 29 s on 4 vCPUs (Intel Xeon).", "r²SCAN DFPT permittivity and Born charges with their ground state (3 atoms, 196 k-points, further k-points of its own for the field's response): 15 s on 4 vCPUs (AMD EPYC).", "r²SCAN+rVV10 single point with Berry-phase polarisation, 5 runs (3 atoms, 8×8×8 k-mesh): 6 to 11 s each on 4 vCPUs (Intel Xeon), summing to 43 s.", "Together these used 5.8 vCPU-minutes."]}}